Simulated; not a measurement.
{"formula": "Mn2AuC", "space_group": "R-3m", "property": "magnetocrystalline anisotropy and orbital moments", "method": {"name": "r²SCAN with spin–orbit coupling, in the projected form, by second variation, summed by tetrahedra", "program": "dft", "known_error": "On 20 ferromagnetic metals in our tests, given their measured structures and orders, it had the measured easy direction for 16 and the anisotropy constant within a factor of two for 10, but another order can reverse its sign. r²SCAN has no unique form for spins that can tilt. On 60 random magnets with small cells, in the DFT code but with smearing, older PAW data and coarser k-meshes, the spin–orbit part in its multicollinear form, which we trust less, differed from the projected form's by a median of 21%, and had the other sign for 6. In the projected form, second variation came within 10% of self-consistent runs for 56 of the 58 of those that had both."}, "notes": ["With so heavy an element, second variation can be a third off a self-consistent result.", "The anisotropy is for 0 K, and includes the dipolar energy. We haven't tested the orbital moments against measurements.", "The remaining notes are on the crystal's structure and ground state.", "r²SCAN can give a metal moments that are too large, or that the real one lacks, and can choose the wrong order."], "values": {"anisotropy_constant_MJ_per_m3": -2.72, "anisotropy_energy_meV_per_magnetic_atom": -0.42, "easy_plane_at_right_angles_to": "c", "direction_is_clear_of_the_k_point_error": true, "orbital_moments_μB": {"spins along c": {"Mn": 0.015, "C": -0.001}, "spins along a": {"Mn": -0.012, "C": -0.002}}}, "structure": {"cell": {"a": 2.947, "c": 19.571}, "sites": [["Mn", "6c", 0, 0, 0.2209], ["Au", "3a", 0, 0, 0], ["C", "3b", 0, 0, 0.5]], "relaxed_in": "r²SCAN", "starting_structure": "a calculated one from the Alexandria database"}, "ground_state": {"method": "r²SCAN", "program": "dft", "energy_above_hull_meV_per_atom": 153, "magnetic_order": "antiferromagnetic"}, "notes_on_the_results": {"notes": ["In the calculated order, spins are parallel out to 4.01 Å, and opposed in all of the Mn–Mn pairs at 4.72 Å and in none at 4.98 Å. The real crystal's pattern can be another.", "Spin–orbit coupling is added to the collinear state by second variation. In r²SCAN the spin moments within atomic spheres are Mn ±2.75, C ±0.32 μB. The magnetic atoms are taken to be those of Mn.", "The spins lie in the plane at right angles to c. Along c they cost 0.42 meV per magnetic atom more, so K = −2.72 MJ/m³, to within about 0.03 from the k-points and how they are summed.", "In meV per magnetic atom, the energy along a less that along c is made of −0.262 from spin–orbit coupling in second variation with smearing, −0.008 from removing the smearing and −0.146 from the dipolar fields between the atoms (without a sample's shape). Half the change in each element's spin–orbit energy is Mn +0.224, Au −0.447, C +0.000. That splits what two elements cause together equally between them, and would add up to the first part if second order were exact.", "Orbital moments are means over a site's atoms, projected on orthogonalised (Löwdin) atomic orbitals, in second variation, and positive where parallel to the atom's spin.", "The dipolar part is summed over the spin density of the run without spin–orbit coupling. It leaves out each atom's field on itself, taking an atom to be all the points that lie nearest to it. With touching spheres as the atoms, it would be −0.141 meV per magnetic atom, in place of −0.146.", "In its projected form, r²SCAN sees the spin density only along the direction that is being tested, so a tilt of the spins away from that direction has no exchange field.", "The finest k-mesh has 10,800 points. The directions' energies are summed on it by tetrahedra, which have no smearing but converge more slowly with the k-mesh. The density, the spin and orbital moments and the elements' shares have a Gaussian smearing of 0.1 eV. The PAW data and the cutoff, of 528 eV, are the defaults of the DFT code."]}, "run_times": {"this_property": ["r²SCAN single point (8 atoms, 400 k-points, spin-polarised): 27 s on 4 vCPUs (Intel Xeon).", "NumPy and SciPy, dipolar sum over the spin density: 6 s on 4 vCPUs (Intel Xeon).", "r²SCAN single point with force-theorem magnetic anisotropy, continued from the converged state, 2 runs (8 atoms, 400 k-points, spin-polarised): 3.6 min (3,200-point k-mesh for the non-self-consistent bands) and 7.5 min (10,800-point k-mesh for the non-self-consistent bands) on 4 vCPUs (Intel Xeon).", "Together these used 47 vCPU-minutes."]}}